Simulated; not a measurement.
{"molecule": "PhPO3H2", "what": "The cross section and rate for the ionisation of phenylphosphonic acid by electrons, with its polarisability, in the gas", "formula": "C6H7O3P", "smiles": "OP(O)(=O)c1ccccc1", "about": "Each species is calculated as one molecule in vacuum, in its lowest form found. Molecules are chosen to fill series, and some have never been made.", "series": ["The ions of the phosphonic acids RPO(OH)2, in the gas"], "method": {"structure": "The lowest form found of the neutral, a singlet, from starts that the learned potential OrbMol-v2 proposed. It was relaxed in ωB97X-D3(BJ), in PySCF.", "cross_section": "The binary-encounter-Bethe (BEB) model of Kim and Rudd (Phys. Rev. A 50, 3954), a formula with no fitted constant, on the binding and kinetic energies of Hartree–Fock orbitals from PySCF 2.15.1. Those are in def2-TZVP. The level with the largest share (99%) of the orbital that ωB97X-D3(BJ)'s ion lacks is moved to ωB97M-V's vertical ionisation energy, as is any that lies above that, and the others keep Hartree–Fock's energies, which are often too deep. The rates depend strongly on those levels, so they're rougher than the peak. It's the total over all the ions that a collision gives, but leaves out excitation followed by autoionisation. Orbitals of like energies are listed together. Atoms beyond Ne have that basis uncontracted, and SBKJC core potentials, after Huo and Kim (Chem. Phys. Lett. 319, 576). Ionisation from those cores is left out.", "on_G₀W₀'s_levels": "The same sum, on ωB97X-D3(BJ)'s orbitals in that basis, with their binding energies from PySCF's G₀W₀ (density-fitted, by analytic continuation), and with no level moved. Each estimates a band of the photoelectron spectrum, without spin–orbit coupling, though beyond about 20 eV a real band often breaks up into satellites. Levels that DFT puts deeper than 40 eV only keep DFT's energies, and are marked so. A level's make-up is Löwdin's, in the free atoms' orbitals.", "dipole_and_polarisability": "ωB97M-V without its VV10 term, in PySCF, with all electrons in x2c-TZVPPall and diffuse functions. The polarisability is the electronic part alone, from the dipole in small static fields."}, "checks_against_measurements": ["On 13 measured peak cross sections of main-group molecules (etchants, CO2 and halides of Si, Ga, Ge and Sn), BEB on Hartree–Fock's levels is off by a mean of 1.54 Å² (20.6%), and it misses the limits that were set beforehand (20% in values, 50% in their differences, and 85% of those with the right sign). Its mean signed error is -9.8%, and its largest is 3.71 Å². Its differences between related molecules are 38% off, and 10 of the 11 that are clearly not zero have the right sign. On those 13, BEB on G₀W₀'s levels is off by 22.7%, and misses the limits too. On 7 more (alcohols, oxides of nitrogen and C2H2), which are too few to judge, the two are off by 12.5% and 20.6%, or 16.1% and 19.5% with a rough value for SiMe4.", "The rates, and the cross sections away from the peak, aren't checked.", "On 240 measured photoelectron bands up to 20 eV, of 50 small closed-shell molecules with no metal (matched in order), G₀W₀ is off by a mean of 0.24 eV (1.6%) and at most 1.0 eV, which passes the limit of 3% that was set beforehand. On 58 measured first bands of closed shells, many with heavy atoms, G₀W₀ is off by a mean of 0.15 eV (1.3%) and at most 0.5 eV, which passes the limit of 3% that was set beforehand. Radicals' aren't checked.", "On 16 measured polarisabilities (of hydrides, halides, three metallocenes and OsO4), ωB97M-V is off by a mean of 0.31 Å³ (3.6%), which passes the limit of 6% that was set beforehand, as do its trends. Its mean signed error is -2.2%, and its largest is 0.93 Å³. Its differences between related molecules are 11% off, and 23 of the 23 that are clearly not zero have the right sign."], "vertical_ionisation_energy_eV": {"ωB97M-V": 9.53, "PBE0-D3(BJ)": 9.47, "r²SCAN-D4": 9.28, "B2GP-PLYP-D3(BJ)": 9.6, "CCSD(T)": 9.68}, "Hartree–Fock_orbitals_[binding_eV,kinetic_eV,electrons]": [[9.5, 28.1, 2, "moved to the ionisation energy"], [9.7, 29.5, 2], [12.5, 57.0, 4], [13.6, 48.9, 2], [13.8, 37.8, 2], [14.0, 27.4, 2], [14.8, 53.3, 2], [15.4, 56.5, 4], [16.3, 32.4, 2], [16.6, 46.6, 2], [17.3, 43.2, 4], [17.8, 45.4, 2], [18.4, 48.0, 2], [19.5, 29.7, 2], [20.3, 48.7, 2], [22.0, 42.7, 2], [22.8, 38.8, 2], [23.9, 39.4, 2], [28.1, 42.0, 4], [31.7, 39.3, 2], [35.3, 70.8, 2], [37.6, 73.0, 2], [39.0, 62.8, 2], [306.2, 435.9, 12], [559.7, 794.4, 6]], "BEB_cross_section_Å²": {"10 eV": 0.118, "12 eV": 0.754, "15 eV": 2.09, "20 eV": 5.45, "30 eV": 11.3, "50 eV": 16.9, "70 eV": 18.5, "100 eV": 18.5, "200 eV": 15.2, "500 eV": 9.21, "1000 eV": 5.65}, "its_peak": {"eV": 84, "Å²": 18.7}, "BEB_rate_coefficient_for_Maxwellian_electrons_m³_per_s": {"kT = 2 eV": {"value": 3.9e-16, "with_the_methods'_highest_and_lowest_ionisation_energies": [3.8e-16, 4.2e-16]}, "kT = 3 eV": {"value": 3.1e-15, "with_the_methods'_highest_and_lowest_ionisation_energies": [3e-15, 3.2e-15]}, "kT = 5 eV": {"value": 2.1e-14, "with_the_methods'_highest_and_lowest_ionisation_energies": [2e-14, 2.1e-14]}, "kT = 10 eV": {"value": 1.1e-13, "with_the_methods'_highest_and_lowest_ionisation_energies": [1.1e-13, 1.2e-13]}}, "on_G₀W₀'s_levels": {"G₀W₀_levels_[binding_eV,kinetic_eV,electrons,make-up]": [[9.6, 30.3, 2, "98% C 2p"], [9.7, 33.5, 2, "91% C 2p"], [11.1, 59.3, 4, "85% O 2p"], [12.1, 52.9, 2, "50% O 2p, 34% C 2p"], [12.6, 39.4, 2, "67% C 2p, 28% H 1s"], [13.1, 53.2, 2, "61% O 2p, 26% C 2p"], [13.2, 32.0, 2, "77% C 2p"], [13.3, 57.1, 2, "76% O 2p"], [13.8, 52.2, 2, "62% O 2p, 23% C 2p"], [14.9, 34.1, 2, "69% C 2p, 24% H 1s"], [14.9, 50.3, 2, "56% O 2p, 23% C 2p"], [15.5, 40.7, 2, "40% C 2p, 26% O 2p"], [15.7, 45.8, 4, "48% C 2p, 31% O 2p"], [16.5, 43.6, 2, "29% O 2p, 26% C 2p"], [17.7, 30.2, 2, "52% C 2p, 22% H 1s"], [18.7, 49.3, 2, "66% O 2p"], [19.7, 42.9, 2, "37% C 2p, 21% C 2s"], [20.1, 39.5, 2, "52% C 2p, 30% C 2s"], [21.4, 40.8, 2, "31% O 2p, 23% C 2p"], [24.0, 42.8, 4, "57% C 2s, 26% C 2p"], [26.8, 40.0, 2, "71% C 2s"], [29.9, 71.1, 2, "69% O 2s"], [32.3, 73.5, 2, "73% O 2s"], [33.6, 61.4, 2, "63% O 2s"], [280.1, 435.4, 12, "99% C 1s", "DFT's"], [523.1, 793.8, 6, "100% O 1s", "DFT's"]], "BEB_cross_section_Å²": {"10 eV": 0.107, "12 eV": 0.822, "15 eV": 2.76, "20 eV": 7.09, "30 eV": 13.9, "50 eV": 19.9, "70 eV": 21.5, "100 eV": 21.3, "200 eV": 17.4, "500 eV": 10.4, "1000 eV": 6.35}, "its_peak": {"eV": 80, "Å²": 21.6}, "BEB_rate_coefficient_for_Maxwellian_electrons_m³_per_s": {"kT = 2 eV": 4.7e-16, "kT = 3 eV": 3.9e-15, "kT = 5 eV": 2.6e-14, "kT = 10 eV": 1.4e-13}, "agreement": "Its first level, at 9.58 eV, is 1% above ωB97M-V's vertical ionisation energy. Its peak is 16% above that on Hartree–Fock's levels, and its rate at kT = 3 eV is 26% above theirs."}, "in_ωB97M-V": {"dipole_moment_D": 2.31, "mean_polarisability_Å³": 15.1}, "atoms_in_ωB97X-D3(BJ)_Å": "O 0.000 0.000 0.000; P -0.203 -0.421 1.525; O 0.514 0.803 2.281; O 0.307 -1.732 1.936; C -1.962 -0.189 1.734; C -2.569 1.047 1.474; C -3.942 1.196 1.653; C -4.710 0.113 2.094; C -4.107 -1.118 2.356; C -2.731 -1.272 2.176; H 0.910 -0.132 -0.300; H 0.858 0.515 3.138; H -1.962 1.891 1.132; H -4.419 2.159 1.450; H -5.788 0.232 2.235; H -4.710 -1.963 2.701; H -2.238 -2.227 2.375", "run_times": ["ωB97X-D3(BJ) relaxations of a neutral species, with its vibrations, and its single points in four functionals and with spin–orbit coupling, and its ions at that structure, its Hartree–Fock orbitals and its dipole in small fields, in PySCF (17 atoms): 1,099 s on 8 vCPUs (Intel Xeon).", "ωB97X-D3(BJ) single points of a neutral and its cation, with the neutral's Hartree–Fock orbitals and G0W0 levels, in PySCF (17 atoms): 184 s on 8 vCPUs (Intel Xeon)."]}